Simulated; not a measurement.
{"formula": "AgMgF3", "space_group": "Pnma", "property": "effective masses", "method": {"name": "r²SCAN without spin–orbit coupling or phonons, as the bare bands' conductivity masses, averaged over each edge's carriers at 300 K", "program": "The DFT code and BoltzTraP2 26.3.1", "known_error": "We have no test on bands as narrow as its holes', whose masses depend strongly on the functional, and whose real carriers often hop as small polarons, while in our tests the electrons' masses of 12 semiconductors were 8% off HSE06's."}, "notes": ["A carrier's mass is the harmonic mean over directions.", "The distance to the next band is the least at one k-point, among the states within 0.1 eV of the edge.", "The remaining notes are on the crystal's structure and ground state.", "r²SCAN puts Cu's and Ag's filled d levels too high, so such a compound's gap is typically 1 to 2 eV too narrow, and can close."], "values": {"electron_mass_mₑ": 0.49, "electron_masses_by_direction_mₑ": {"along c": 0.48, "along a": 0.5, "along b": 0.5}, "electron_density_of_states_mass_mₑ": 0.49, "effective_density_of_conduction_states_at_300_K_per_cm3": 8.6e+18, "conduction_bottom_at": "Γ", "distance_to_the_next_conduction_band_eV": 2.7, "hole_mass_mₑ": 10, "hole_masses_by_direction_mₑ": {"along c": 6.5, "along b": 13, "along a": 17}, "hole_density_of_states_mass_mₑ": 23, "effective_density_of_valence_states_at_300_K_per_cm3": 2.7e+21, "valence_top_at": "Γ", "distance_to_the_next_valence_band_eV": 0.0}, "structure": {"cell": {"a": 5.539, "b": 7.773, "c": 5.53}, "sites": [["Ag", "4c", 0.015, 0.25, 0.5044], ["Mg", "4a", 0, 0, 0], ["F", "4c", 0.4925, 0.25, 0.4299], ["F", "8d", 0.2307, 0.5364, 0.2694]], "relaxed_in": "r²SCAN", "starting_structure": "a calculated one from the Alexandria database"}, "ground_state": {"method": "r²SCAN", "program": "dft", "energy_above_hull_meV_per_atom": 0, "magnetic_order": "none"}, "run_times": {"this_property": ["r²SCAN single point with band energies, 5 runs (20 atoms, 36 k-points): from 7 s (bands at 50 k-points) to 27 s (bands at 320 k-points) on 16 vCPUs (AMD EPYC), summing to 76 s.", "r²SCAN single point with band energies (20 atoms, 36 k-points, bands at 27 k-points): 15 s on 4 vCPUs (AMD EPYC).", "BoltzTraP2, band interpolation and Boltzmann transport (20 atoms, 17 bands, 568 irreducible k-points): 25 s on 4 vCPUs (AMD EPYC).", "Together these used 23 vCPU-minutes."]}}